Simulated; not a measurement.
{"formula": "Ca3Co2Sn7", "space_group": "Cmmm", "property": "magnetic ground state among collinear orders", "method": {"name": "r²SCAN", "program": "dft", "known_error": "On metals of V to Ni other than oxides and halides in our tests, it told rightly whether a magnet has a net moment or is an antiferromagnet in 82 of 96, made strong magnets' net moments 14% too large on average, and gave moments to 13 of 22 that have no magnetic order. Its competing phases and elements may have used any of our builds. Put on one zero, their energies agreed within 0.13 meV per atom in nine of ten, but about one magnetic run in fifty ended in another state."}, "notes": ["The moments are spins alone, and a site's is that within a sphere whose radius is about 0.4 of its atom's shortest bond.", "The values with spin–orbit coupling rest on a further run, with no atom moved and the spins started along c. All the others leave it out.", "r²SCAN puts the magnetic metals Cr, Fe and Co too low in energy beside many of their compounds, so one that has been made can seem unstable, most of all where that element is among its competing phases. r²SCAN puts grey tin, the reference for Sn, about 0.1 eV per atom too far below white tin, the metal (against the real difference in Mehl et al., arXiv:2010.07168). So a metal's formation energy can be about 0.1 eV too high for each Sn atom, as our fit to measured intermetallics also finds, with a wide scatter. That changes its energy above the hull only where elemental Sn is a competing phase.", "Plain r²SCAN's moments in the antiferromagnetic metals that we tested were about right where the measured ones are large, but 1 to 2 μB too high where those are about 2 μB or less. Plain r²SCAN also gives moments, small or large, to many metals that have no magnetic order."], "caution": "Some of these results are doubtful; see the notes after them.", "structure": {"cell": {"a": 4.591, "b": 27.288, "c": 4.595}, "sites": [["Ca", "2a", 0, 0, 0], ["Ca", "4j", 0, 0.3157, 0.5], ["Co", "4i", 0, 0.1272, 0], ["Sn", "2c", 0.5, 0, 0.5], ["Sn", "4i", 0, 0.2172, 0], ["Sn", "4i", 0, 0.4094, 0], ["Sn", "4j", 0, 0.0889, 0.5]], "relaxed_in": "r²SCAN", "starting_structure": "a calculated one, made by putting other elements into a structure from the Materials Project or the Crystallography Open Database and relaxing it with the learned potential PET-OMat"}, "values": {"magnetic_order": "antiferromagnetic", "kind_of_order_is_decided_in_this_method": false, "net_moment_μB_per_formula_unit": 0.0, "site_moments_μB": {"Co": [0.71, -0.71]}, "with_spin_orbit": {"sizes_of_spin_moments_μB": {"Co": 0.68}}, "without_it_on_the_same_k_points": {"sizes_of_spin_moments_μB": {"Co": 0.69}}, "list_of_orders": [{"order": "spins opposed in none of the Co–Co pairs at 4.60 Å, none at 6.87 Å and all at 7.07 Å (0.4 μB on Co)", "energy_meV_per_magnetic_atom": -0.3}, {"order": "the ground state's order (spins opposed in half of the Co–Co pairs at 4.60 Å, all at 6.87 Å and all at 7.07 Å)", "energy_meV_per_magnetic_atom": -0.3}, {"order": "parallel spins (0.2 μB on Co)", "energy_meV_per_magnetic_atom": 0}, {"order": "spins opposed in half of the Co–Co pairs at 4.60 Å, all at 6.87 Å and half at 7.07 Å (0.5 μB on Co)", "energy_meV_per_magnetic_atom": 0.5}]}, "ground_state": {"method": "r²SCAN", "program": "dft", "energy_above_hull_meV_per_atom": 80}, "notes_on_the_results": {"notes": ["By their coarse meshes of k-points, the list's energies can be several meV off.", "The magnetic order is undecided, since the lowest states are too close to rank with confidence. One of them has a net moment of 1.0 μB per formula unit, and the values are for another. Spins are opposed in half of the Co–Co pairs at 4.59 Å and in all at 6.50 Å. DFT often gives a metal weak moments that the real one lacks, so this one's may not be real.", "This is the lowest state found from 13 collinear starts. The list's distances and energies, per Co, are from rougher runs with fewer k-points, on the structure relaxed from parallel spins. With the two compared states relaxed and with the full k-points, this state lies 3.5 meV per Co below parallel spins. The list leaves out further states, from +0.7 up."]}}